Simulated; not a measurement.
{"formula": "Ba2CaSbO6", "space_group": "R-3", "property": "magnetocrystalline anisotropy and orbital moments", "method": {"name": "r²SCAN with spin–orbit coupling, by second variation with a local stand-in for r²SCAN's exchange–correlation kernel in the spins' response", "program": "dft", "known_error": "On 20 ferromagnetic metals in our tests, given their measured structures and orders, it had the measured easy direction for 15 and the anisotropy constant within a factor of two for 10, but another order can reverse its sign."}, "notes": ["These values belong to the calculated collinear order, which may well not be the real one, and another order would have others.", "The finest k-mesh has 1,728 points, with 93 empty bands and a smearing of 0.1 eV.", "The remaining notes are on the crystal's structure and ground state.", "r²SCAN can give a metal moments that are too large, or that the real one lacks, and can choose the wrong order."], "caution": "The crystal's structure or ground state is in some doubt; see the notes after the results.", "values": {"anisotropy_constant_MJ_per_m3": null}, "structure": {"cell": {"a": 6.007, "c": 14.691}, "sites": [["Ba", "6c", 0, 0, 0.25], ["Ca", "3a", 0, 0, 0], ["Sb", "3b", 0, 0, 0.5], ["O", "18f", 0.0231, 0.4976, 0.2443]], "relaxed_in": "r²SCAN", "starting_structure": "a calculated one from the Open Quantum Materials Database"}, "ground_state": {"method": "r²SCAN", "program": "dft", "energy_above_hull_meV_per_atom": 31, "magnetic_order": "ferromagnetic"}, "notes_on_the_results": {"notes": ["None of the figures below is given as a value, since it is an oxide or a halide that comes out as a metal, which is often false and then spoils the anisotropy.", "Spin–orbit coupling is added to the collinear state by second variation. In r²SCAN the spin moments within atomic spheres are O 0.16 μB. The net spin moment gives μ₀M = 0.08 T.", "The spins come out lying in the plane at right angles to c. Along c they cost 0.0000 meV per magnetic atom more, so K = −0.0002 MJ/m³, to within about 0.0116 from the k-points and their smearing.", "Orbital moments within atomic spheres, in second variation, with the spins along c and then along a, and positive where parallel to the atom's spin: O 0.002 and 0.002 μB.", "The remaining notes are on the crystal's structure and ground state.", "The crystal's carriers and moments are those of holes in its anions' p bands. A functional without exact exchange spreads such holes too far, and so can a hybrid on the same symmetric structure. A real crystal would probably trap them, on single anions or in bonds between two, and not be a magnetic metal."]}, "run_times": {"this_property": ["r²SCAN single point with force-theorem magnetic anisotropy, 2 runs (10 atoms, 6×6×6 k-mesh, spin-polarised): 28 s and 72 s (12×12×12 k-mesh for the non-self-consistent bands) on 16 vCPUs (AMD EPYC).", "pymatgen, Ewald sums of magnetic dipoles: 2 s on 4 vCPUs (AMD EPYC).", "Together these used 27 vCPU-minutes."]}}